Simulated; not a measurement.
{"material": "amorphous In₈₈Zn₁₂ oxide", "nominal_atomic_percent": {"In": 36.07, "O": 59.02, "Zn": 4.92}, "how_its_cells_were_made": "The learned potential PET-MAD-S 1.6 cooled 6 melts of about 100 atoms (starting temperature 3100 to 3400 K) at 69 to 630 K/ps, with its pressure corrected to DFT's, to 45% of their starting temperature, and then to 300 K in a few ps. VASP, in r²SCAN+rVV10 without spin, then relaxed each glass's atoms and volume at 0 K. Springs kept the hot anions from pairing. So fast a quench leaves more disorder than a real glass has, and the composition may really crystallise or unmix.", "cells": 6, "density": {"method": "The volume that VASP's r²SCAN+rVV10 gave after the learned potential's quench.", "known_error": "It was 4% from the measured density (root mean square) in 45 oxide glasses and dense films.", "g_per_cm3": 6.82}, "thermal_conductivity": {"method": "Calculated by the harmonic theory of Allen and Feldman, in r²SCAN+rVV10 without spin, by our plane-wave PAW DFT code. That relaxed each cell's atoms again at its volume, to 0.003 eV/Å, and found its force constants by perturbation theory, at 500 eV and Γ. They were interpolated to 4×4×4 wavevectors, with the long-ranged forces of the Born charges. A mode's diffusivity sums its couplings to the others by the heat flux, and we gave that sum's delta function a Gaussian's standard deviation of 0.96 to 0.99 meV, which is four spacings of the lower half of the modes. The modes have Bose–Einstein statistics, and the structure is frozen at every temperature. Anharmonicity, the long free paths of sound waves, any electrons' heat and a film's interfaces are left out.", "known_error": "It usually reads low, and it failed its check on films. For about 55 bulk oxide glasses at room temperature, it gave a median 0.8 of the measured value, and 0.65 to 1.1 for eight in ten. About a quarter of those were measured as diffusivities, which we multiplied by our own heat capacities. For 19 oxide and nitride films the median was 0.8 too, but that range was 0.5 to 1.6, and it predicted the changes between one laboratory's films no better than assuming none. In–Zn and In–Ga–Zn oxides read 0.45 to 0.75, and no oxide of Hf or Zr could be checked. Other temperatures are nearly unchecked, and the cold values can be much lower still, as Si₃N₄'s was at 100 K.", "numerical_tests": "In tests on three to fourteen oxide cells each, other k-points, a higher cutoff or HSE06 moved the value at 300 K by under 2%. Twice the atoms moved Al₂O₃'s by 2%, and SiO₂'s by −1 ± 8%. VASP's force constants, with our own sum, agreed within 3% in two cells.", "cautions": ["Some of these results are doubtful; see the notes after them."], "at_300_k_w_per_m_k": 0.81, "its_standard_error_over_the_cells": 0.02, "by_cell_at_300_k_w_per_m_k": {"1": 0.769, "2": 0.766, "3": 0.819, "4": 0.863, "5": 0.807, "6": 0.833}, "thermal_diffusivity_at_300_k_mm2_per_s": 0.321, "by_temperature_w_per_m_k": {"100 K": 0.459, "150 K": 0.601, "200 K": 0.699, "250 K": 0.765, "300 K": 0.81, "400 K": 0.863, "500 K": 0.891, "600 K": 0.907}, "notes_on_the_results": {"cautions": ["In cells 4 and 6, the Bragg reflections are near or over our limit for a glass, so there may be some crystalline order."]}}, "minimum_thermal_conductivity": {"method": "Cahill and Pohl's formula, for comparison, with the speeds of sound from Voigt's averages of VASP's r²SCAN+rVV10 elastic constants. For those a learned potential proposed how the ions follow a strain.", "known_error": "For about 75 oxides and nitrides, the value at 300 K was a median 1.0 times the measured one, and 0.7 to 1.6 for eight in ten. Such cells' Young's moduli average about a fifth under the measured ones, so the speeds are probably a tenth low.", "longitudinal_and_transverse_speeds_km_per_s": [4.97, 2.43], "at_300_k_w_per_m_k": 0.88, "at_high_temperature_w_per_m_k": 0.98}, "thermodynamics": {"method": "Our harmonic sums over the same r²SCAN+rVV10 modes of our DFT code, at constant volume.", "known_error": "They weren't checked against measurements. They leave out anharmonicity, expansion, the glass transition and the configurational entropy.", "heat_capacity_j_per_g_k": {"100 K": 0.17, "150 K": 0.245, "200 K": 0.302, "250 K": 0.342, "300 K": 0.37, "400 K": 0.404, "500 K": 0.423, "600 K": 0.434}, "vibrational_entropy_at_300_k_j_per_k_and_mole_of_atoms": 22.8, "zero_point_energy_mev_per_atom": 59.1}, "vibrations": {"method": "Our sums over the same harmonic r²SCAN+rVV10 modes and Allen–Feldman diffusivities of our DFT code, with the cells pooled. A participation ratio is 1 where all atoms share a mode's energy equally.", "known_error": "They weren't checked against measurements. In four cells of various glasses, VASP's wavenumbers agreed within about 5 cm⁻¹ (root mean square). So small a cell describes the lowest band poorly, and overstates a localised mode's participation ratio.", "columns": ["per cent of the modes", "their mean diffusivity in mm²/s", "per cent of the conductivity at 300 K", "their mean participation ratio at Γ", "per cent of the infrared intensity at Γ, by the Born charges of every cell"], "by_wavenumber_per_cm": {"0 to 50": [2.1, 0.773, 6.3, 0.2, 0.3], "50 to 100": [10.3, 0.452, 17.9, 0.29, 1.4], "100 to 150": [12.8, 0.42, 20.4, 0.31, 2.2], "150 to 200": [10.0, 0.387, 14.2, 0.35, 4.0], "200 to 250": [8.6, 0.241, 7.3, 0.34, 6.3], "250 to 300": [6.8, 0.181, 4.1, 0.29, 10.9], "300 to 350": [6.9, 0.24, 5.3, 0.28, 15.9], "350 to 400": [7.0, 0.28, 5.9, 0.26, 16.3], "400 to 450": [7.1, 0.281, 5.5, 0.29, 16.7], "450 to 500": [7.0, 0.278, 5.0, 0.28, 10.9], "500 to 550": [7.1, 0.241, 4.0, 0.27, 6.4], "550 to 600": [6.3, 0.204, 2.7, 0.23, 4.2], "600 to 650": [5.0, 0.12, 1.2, 0.14, 2.5], "650 to 700": [2.7, 0.052, 0.2, 0.06, 1.7], "700 to 750": [0.3, 0.016, 0.0, 0.03, 0.2], "750 to 800": [0.1, 0.003, 0.0, 0.01, 0.1]}}, "dielectric_response": {"method": "Perturbation theory in r²SCAN+rVV10 by our DFT code, on a shifted 2×2×2 mesh, with the ions' part from the harmonic modes at Γ. One soft mode can dominate that part in a cell, so these are medians over every cell.", "known_error": "These weren't themselves checked against measurements. In 356 oxide cells both constants were a median 2% above those of a method in VASP, whose static constant erred by about 25% against measured oxides. That one was 1.6 to 1.8 times too high for five of nine films with much La or Zr, and only 0.4 to 0.6 of the four highest measured constants, those of Nb₂O₅, SrTa₂O₆, LaLuO₃ and a bismuth borate.", "electronic_dielectric_constant": 4.61, "static_dielectric_constant": 16.4, "mean_born_charges_e": {"In": 3.25, "O": -2.17, "Zn": 2.16}}, "notes_on_the_results": {"remarks": ["2 of the 6 melts showed Bragg peaks at first, and ended amorphous only when cooled again, faster."]}, "run_times": ["r²SCAN+rVV10 relaxation, perturbation theory with a field and Allen–Feldman sums in our DFT code, 6 runs (100 atoms): 599 to 863 s each on 16 vCPUs (AMD EPYC)."]}